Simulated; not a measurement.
{"formula": "NaBaP3O9·3H2O", "space_group": "P-1", "property": "effective masses", "method": {"name": "r²SCAN without spin–orbit coupling or phonons, as the bare bands' conductivity masses, averaged over each edge's carriers at 300 K", "program": "The DFT code and BoltzTraP2 26.3.1", "known_error": "We have no test on bands as narrow as its holes', whose masses depend strongly on the functional, and whose real carriers often hop as small polarons, while in our tests the electrons' masses of 12 semiconductors were 8% off HSE06's."}, "notes": ["A carrier's mass is the harmonic mean over directions.", "The distance to the next band is the least at one k-point, among the states within 0.1 eV of the edge.", "A density-of-states mass gives the effective density of states at 300 K, and can lie under the conductivity mass where a band isn't parabolic.", "Values are capped at 50 mₑ. A heavier mass is only rough, and the interpolation's noise can make it far too light.", "Coordinates of k are in the reciprocal axes of the conventional cell.", "The remaining notes are on the crystal's structure and ground state.", "The gap in r²SCAN is typically 20 to 30% too narrow, by our tests."], "structure": {"cell": {"a": 7.011, "b": 8.984, "c": 9.997, "alpha": 63.15, "beta": 83.9, "gamma": 75.66}, "sites": [["Na", "2i", 0.2077, 0.3706, 0.1281], ["Ba", "2i", 0.0452, 0.2412, 0.8018], ["H", "2i", 0.2107, 0.3336, 0.4665], ["H", "2i", 0.2921, 0.9723, 0.3459], ["H", "2i", 0.2738, 1.0149, 0.1358], ["H", "2i", 0.3258, 0.9124, 0.0387], ["H", "2i", 0.3962, 0.3586, 0.5156], ["H", "2i", 0.4841, 0.036, 0.2701], ["P", "2i", 0.1489, 0.6969, 0.5845], ["P", "2i", 0.2135, 0.7753, 0.8237], ["P", "2i", 0.456, 0.4738, 0.8023], ["O", "2i", 0.0043, 0.4029, 0.3364], ["O", "2i", 0.0675, 0.6907, 0.9335], ["O", "2i", 0.1455, 0.7923, 0.419], ["O", "2i", 0.1527, 0.8259, 0.6546], ["O", "2i", 0.2189, 0.9817, 0.0691], ["O", "2i", 0.2654, 0.927, 0.8206], ["O", "2i", 0.2908, 0.2991, 0.5542], ["O", "2i", 0.3276, 0.577, 0.2077], ["O", "2i", 0.3407, 0.0671, 0.2664], ["O", "2i", 0.3384, 0.3476, 0.9003], ["O", "2i", 0.3666, 0.5712, 0.633], ["O", "2i", 0.4176, 0.6336, 0.8445]], "relaxed_in": "r²SCAN", "starting_structure": "a measured one from the Crystallography Open Database"}, "values": {"electron_mass_mₑ": 0.54, "electron_masses_by_direction_mₑ": {"at 12° from [101]": 0.53, "at 13° from [1−10]": 0.54, "at 6° from [11−1]": 0.55}, "electron_density_of_states_mass_mₑ": 0.53, "effective_density_of_conduction_states_at_300_K_per_cm3": 9.8e+18, "conduction_bottom_at": "Γ", "distance_to_the_next_conduction_band_eV": 1.64, "hole_mass_mₑ": 29, "hole_masses_by_direction_mₑ": {"at 6° from the normal to the bc plane": 17, "at 9° from [011]": 37, "along [01−1]": "over 50"}, "hole_density_of_states_mass_mₑ": 13, "effective_density_of_valence_states_at_300_K_per_cm3": 1.1e+21, "valence_top_at": "zone-boundary point k = (0.5, 0.5, 0)", "distance_to_the_next_valence_band_eV": 0.01}, "ground_state": {"method": "r²SCAN", "program": "dft", "energy_above_hull_meV_per_atom": 35, "magnetic_order": "none"}, "notes_on_the_results": {"notes": ["Holes, whose edge lies at the zone-boundary point k = (0.5, 0.5, 0): 16.8 mₑ at 6° from the normal to the bc plane, 36.9 at 9° from [011] and 62 along [01−1], with a harmonic mean of 29.3. Their density-of-states mass, with all bands and valleys, is 12.7 mₑ. At the edge's own wavevector, the next band lies 0.08 eV lower. Among the states within 0.1 eV of the edge, that vertical distance falls to about 0.01 eV."]}, "run_times": {"this_property": ["r²SCAN single point with band energies, 5 runs (46 atoms, 24 k-points): from 35 s (bands at 61 k-points) to 63 s (bands at 320 k-points) on 16 vCPUs (AMD EPYC), summing to 4.0 min.", "BoltzTraP2, band interpolation and Boltzmann transport (46 atoms, 12 bands, 401 irreducible k-points): 7 s on 4 vCPUs (AMD EPYC).", "Together these used 65 vCPU-minutes."]}}